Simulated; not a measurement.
{"material": "amorphous B₃₇Si₃₂Ca₃₁ oxide", "nominal_atomic_percent": {"B": 14.77, "Ca": 12.38, "O": 60.08, "Si": 12.77}, "how_its_cells_were_made": "The learned potential PET-MAD-S 1.6 cooled 6 melts of about 102 atoms (starting temperature 3300 to 4200 K) at 90 to 120 K/ps, with its pressure corrected to DFT's, to 45% of their starting temperature, and then to 300 K in a few ps. VASP, in r²SCAN+rVV10 without spin, then relaxed each glass's atoms and volume at 0 K. Springs kept the hot anions from pairing. So fast a quench leaves more disorder than a real glass has, and the composition may really crystallise or unmix.", "cell": "Number 5 of 6. One cell's values scatter about the glass's.", "atoms_in_the_cell": {"B": 14, "Ca": 12, "O": 59, "Si": 13}, "structure": {"method": "A learned potential's quench, last relaxed in r²SCAN+rVV10 by our DFT code.", "cubic_cell_side_angstrom": 10.822, "positions_angstrom": {"B": [[1.59, 7.34, 9.13], [4.66, 6.91, 1.21], [2.78, 10.68, 5.52], [0.11, 5.49, 5.27], [9.05, 0.44, 2.77], [0.18, 5.37, 8.96], [1.0, 2.61, 0.26], [4.06, 7.51, 8.68], [2.03, 2.97, 2.37], [0.54, 3.68, 6.96], [7.55, 0.31, 9.97], [6.59, 2.67, 9.87], [5.31, 3.48, 5.55], [9.38, 1.73, 0.6]], "Ca": [[4.65, 10.34, 9.77], [0.38, 10.38, 10.17], [3.07, 5.08, 6.87], [8.62, 3.61, 7.36], [7.1, 8.22, 7.75], [6.03, 5.28, 9.03], [5.08, 4.04, 2.9], [2.22, 5.93, 3.21], [8.88, 5.85, 3.36], [7.97, 2.42, 4.35], [8.13, 9.04, 4.33], [10.33, 0.61, 6.15]], "O": [[7.89, 7.11, 9.8], [9.47, 7.83, 8.01], [8.08, 1.51, 6.51], [4.26, 6.06, 2.13], [1.66, 0.16, 4.74], [7.08, 9.84, 6.2], [0.53, 8.07, 9.6], [1.61, 8.01, 1.7], [3.54, 0.91, 5.87], [7.33, 3.68, 2.57], [0.94, 4.83, 6.14], [6.29, 3.61, 0.13], [3.46, 1.41, 8.46], [9.29, 1.56, 2.05], [10.08, 5.92, 9.83], [7.47, 8.0, 1.48], [3.06, 9.4, 5.85], [4.21, 6.2, 8.36], [10.8, 1.71, 0.21], [1.29, 8.22, 4.19], [10.48, 2.81, 6.36], [8.79, 3.02, 0.28], [8.02, 5.48, 1.01], [6.96, 9.95, 10.69], [2.59, 10.09, 0.12], [5.06, 8.42, 8.69], [0.47, 10.16, 2.55], [8.03, 4.46, 5.27], [1.83, 3.12, 7.45], [4.62, 3.15, 6.74], [1.96, 1.59, 2.52], [9.87, 7.85, 2.85], [1.27, 3.47, 1.32], [10.04, 6.46, 5.8], [3.05, 9.99, 2.69], [5.68, 2.59, 4.66], [2.79, 7.97, 9.07], [1.11, 7.96, 6.8], [6.51, 1.34, 10.16], [5.68, 6.51, 0.28], [7.03, 5.97, 7.18], [0.15, 5.3, 3.95], [3.0, 6.72, 5.31], [5.43, 4.87, 5.33], [9.1, 0.44, 4.11], [10.66, 4.27, 8.25], [4.2, 8.2, 1.01], [9.81, 9.16, 5.82], [5.65, 0.76, 7.5], [9.43, 8.78, 10.75], [8.44, 10.14, 2.19], [7.76, 10.67, 8.59], [1.41, 5.99, 8.78], [0.87, 0.71, 8.27], [1.88, 2.6, 10.04], [6.85, 3.23, 8.69], [8.82, 0.59, 10.65], [2.85, 3.74, 3.09], [7.21, 6.87, 4.61]], "Si": [[7.66, 3.86, 1.03], [2.85, 9.07, 1.32], [4.35, 1.56, 7.1], [10.31, 7.87, 6.58], [6.95, 5.63, 5.6], [7.27, 6.8, 0.44], [1.88, 1.92, 8.55], [9.69, 7.52, 9.63], [1.8, 0.14, 3.11], [7.19, 0.32, 7.11], [8.14, 9.36, 0.81], [2.17, 8.05, 5.55], [0.46, 8.52, 2.83]]}}, "density": {"method": "The volume that VASP's r²SCAN+rVV10 gave after the learned potential's quench.", "known_error": "It was 4% from the measured density (root mean square) in 45 oxide glasses and dense films.", "g_per_cm3": 2.54}, "thermal_conductivity": {"method": "Calculated by the harmonic theory of Allen and Feldman, in r²SCAN+rVV10 without spin, by our plane-wave PAW DFT code. That relaxed the cell's atoms again at its volume, to 0.003 eV/Å, and found its force constants by perturbation theory, at 500 eV and Γ. They were interpolated to 4×4×4 wavevectors, with the long-ranged forces of the Born charges. A mode's diffusivity sums its couplings to the others by the heat flux, and we gave that sum's delta function a Gaussian's standard deviation of 1.5 meV, which is four spacings of the lower half of the modes. The modes have Bose–Einstein statistics, and the structure is frozen at every temperature. Anharmonicity, the long free paths of sound waves, any electrons' heat and a film's interfaces are left out.", "known_error": "It usually reads low, and it failed its check on films. For about 55 bulk oxide glasses at room temperature, it gave a median 0.8 of the measured value, and 0.65 to 1.1 for eight in ten. About a quarter of those were measured as diffusivities, which we multiplied by our own heat capacities. For 19 oxide and nitride films the median was 0.8 too, but that range was 0.5 to 1.6, and it predicted the changes between one laboratory's films no better than assuming none. In–Zn and In–Ga–Zn oxides read 0.45 to 0.75, and no oxide of Hf or Zr could be checked. Other temperatures are nearly unchecked, and the cold values can be much lower still, as Si₃N₄'s was at 100 K.", "cautions": ["Some of these results are doubtful; see the notes after them."], "at_300_k_w_per_m_k": 0.735, "along_x_y_and_z_at_300_k_w_per_m_k": [0.747, 0.825, 0.633], "by_temperature_w_per_m_k": {"100 K": 0.401, "150 K": 0.536, "200 K": 0.626, "250 K": 0.688, "300 K": 0.735, "400 K": 0.799, "500 K": 0.84, "600 K": 0.867}, "notes_on_the_results": {"cautions": ["In this cell, some interpolated modes away from Γ are imaginary, and are left out."]}}, "dielectric_response": {"method": "Perturbation theory in r²SCAN+rVV10 by our DFT code, on a shifted 2×2×2 mesh, with the ions' part from the harmonic modes at Γ. One soft mode can dominate that part in a cell.", "known_error": "These weren't themselves checked against measurements. In 356 oxide cells both constants were a median 2% above those of a method in VASP, whose static constant erred by about 25% against measured oxides. That one was 1.6 to 1.8 times too high for five of nine films with much La or Zr, and only 0.4 to 0.6 of the four highest measured constants, those of Nb₂O₅, SrTa₂O₆, LaLuO₃ and a bismuth borate.", "electronic_dielectric_constant": 2.5, "static_dielectric_constant": 6.59, "mean_born_charges_e": {"B": 2.25, "Ca": 2.35, "O": -1.7, "Si": 3.14}}, "run_times": ["r²SCAN+rVV10 relaxation, perturbation theory with a field and Allen–Feldman sums in our DFT code (98 atoms): 470 s on 16 vCPUs (AMD EPYC)."]}